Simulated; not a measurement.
{"formula": "Cs2K2HgAs2", "space_group": "R-3m", "property": "orbital make-up of the electronic states", "method": {"name": "r²SCAN+rVV10, with Löwdin's projections of the states", "program": "our DFT code", "known_error": "In our tests on 61 crystals, our DFT code and VASP agreed within 0.05 eV on a centre and 1 point on a share nine times in ten, but another choice of orbitals often changes a share by 10 to 60% of itself, and typically moves a centre by 0.1 eV, or by 0.3 for an early metal's d and 0.7 for a metal's p."}, "notes": ["Our DFT code projects the states on free atoms' orbitals, made orthogonal by Löwdin's method, and our own script averages over energy, so counts and shares are approximate.", "A shell's centre is the mean energy of the middle 80% of its filled states, over all its element's atoms, and its marks are the means around their 10% and 90% points. Its count includes its share of the bonds, so a formally empty shell has one too.", "Energies are from the valence-band top, and states are counted down to −17 eV. A shell may have gaps between its marks, so its centre is a mean and needn't be a level. Weight in a distant band can pull a mark far out, and the centre too.", "The shares of the highest filled and the lowest empty state are means over any states that are degenerate with them. Those within 0.3 eV can differ, since a flatter band nearby can outweigh that state.", "The empty d shell of Cs isn't projected on, so the other atoms' shares take in part of that weight.", "These states are calculated without spin–orbit coupling, which would split Cs 5p and Hg 5d.", "The remaining notes are on the crystal's structure and ground state.", "Without spin–orbit coupling, a narrow gap in r²SCAN+rVV10 of a compound of Sb, Te, Hg or Tl can be too wide as well as too narrow."], "caution": "Some of these results are doubtful; see the notes after them.", "values": {"filled_shells": {"Cs 5p": {"electrons_per_atom": 6.0, "centre_eV": -9.46, "lower_mark_eV": -10.0, "upper_mark_eV": -9.0}, "K 3p": {"electrons_per_atom": 6.0, "centre_eV": -14.85, "lower_mark_eV": -14.9, "upper_mark_eV": -14.8}, "Hg 5d": {"electrons_per_atom": 9.9, "centre_eV": -7.11, "lower_mark_eV": -7.7, "upper_mark_eV": -6.9}, "As 4s": {"electrons_per_atom": 1.8, "centre_eV": -9.46, "lower_mark_eV": -10.6, "upper_mark_eV": -6.0}, "As 4p": {"electrons_per_atom": 4.6, "centre_eV": -0.92, "lower_mark_eV": -3.3, "upper_mark_eV": -0.2}}, "shares_within_0.3_eV_of_the_valence_band_top_percent": {"As 4p": 90, "Hg 5d": 2, "the rest": 8}, "shares_within_0.3_eV_of_the_conduction_band_bottom_percent": {"As 4s": 16, "As 4p": 10, "Hg 5d": 2, "the rest": 72}, "shares_of_the_highest_filled_state_percent": {"As 4p": 93, "Hg 5d": 2, "the rest": 5}, "shares_of_the_lowest_empty_state_percent": {"As 4s": 18, "As 4p": 5, "Hg 5d": 2, "the rest": 75}}, "structure": {"cell": {"a": 5.83, "c": 29.965}, "sites": [["Cs", "6c", 0, 0, 0.2045], ["K", "6c", 0, 0, 0.3821], ["Hg", "3a", 0, 0, 0], ["As", "6c", 0, 0, 0.0827]], "relaxed_in": "r²SCAN+rVV10", "starting_structure": "a calculated one from the Open Quantum Materials Database"}, "ground_state": {"method": "r²SCAN+rVV10", "program": "our DFT code", "energy_above_hull_meV_per_atom": 12, "magnetic_order": "none"}, "notes_on_the_results": {"notes": ["The highest energy at which Cs 5p holds most of the states is −8.71 eV, and the next band begins 1.45 eV above that. The highest energy at which K 3p holds most of the states is −14.76 eV, and the next band begins 4.10 eV above that.", "The rest of the states lies in shells that aren't named, such as most elements' outer s, or in no orbital, as between the atoms. At the conduction-band bottom it is so large that the named shells are a poor description. Most metals' empty p shells aren't projected on, so their neighbours' counts and shares take in part of that weight."]}, "run_times": {"this_property": ["Our DFT code, r²SCAN+rVV10 single point with density of states (7 atoms, 6×6×6 k-mesh, 11×11×11 k-mesh for the density of states): 11 s on 16 vCPUs (AMD EPYC)."]}}